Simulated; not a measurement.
{"formula": "Ca4SiN4", "space_group": "P2_1/c", "property": "point defect", "of": {"defect": "interstitial N"}, "method": {"name": "HSE06 supercell at one k-point, with the atoms held where r²SCAN left them after a search in PBEsol, and corrected for its size", "program": "VASP 6.6.1, with our DFT code for the band gap and the permittivities, and pydefect 0.10.1 for the correction", "known_error": "This sort of defect wasn't checked systematically, but donors' levels deeper than 0.1 eV were 0.3 eV from measured ones on average, and anion vacancies' 0.5 eV; it binds localised holes less deeply than our study in r²SCAN, by up to 2 eV in the widest gaps."}, "notes": ["Charges from +3 to −3 were calculated, in a supercell of 72 atoms whose images lie 10.9 Å apart. There, at one mean-value k-point, away from Γ, VASP relaxed 24 defect structures with PBEsol, and then, with r²SCAN, the best at each charge that the defect held. A relaxation stops, often at its first step in the second functional, once it is predicted to gain under 4 meV more in the first or 8 meV in the second, and that gain is counted. One that runs out of steps may have up to 50 meV left. The size correction (after Kumagai and Oba) uses a static permittivity of 13.2 to 17.7 by axis.", "Each charge's spin was chosen at a k-point that splits degenerate levels, and in PBEsol unless another came close there, so a higher one may be the true one. Only its likeliest places were calculated, so a lower one may have been missed. Only the nearest neighbours are listed, so longer bonds may be left out.", "The remaining notes are on the crystal's structure and ground state.", "The gap in r²SCAN is typically 20 to 30% too narrow, by our tests."], "caution": "Some of these results are doubtful; see the notes after them.", "values": {"host_band_gap_eV": 2.46, "stable_charges": [2, 1, 0, -1], "transition_levels": [{"charges": "+2/+1", "above_valence_band_eV": 0.16, "below_conduction_band_eV": 2.3}, {"charges": "+1/0", "above_valence_band_eV": 1.07, "below_conduction_band_eV": 1.39}, {"charges": "0/-1", "above_valence_band_eV": 1.52, "below_conduction_band_eV": 0.95}]}, "structure": {"cell": {"a": 9.138, "b": 5.958, "c": 10.952, "beta": 116.29}, "sites": [["Ca", "4e", 0.0459, 0.0805, 0.3787], ["Ca", "4e", 0.149, 0.0776, 0.154], ["Ca", "4e", 0.3548, 0.6514, 0.2317], ["Ca", "4e", 0.4194, 0.244, 0.4563], ["Si", "4e", 0.233, 0.6464, 0.4516], ["N", "4e", 0.0941, 0.7458, 0.5114], ["N", "4e", 0.1626, 0.0684, 0.8256], ["N", "4e", 0.3001, 0.621, 0.8885], ["N", "4e", 0.3984, 0.5306, 0.6047]], "relaxed_in": "r²SCAN", "starting_structure": "a measured one from the Crystallography Open Database"}, "ground_state": {"method": "r²SCAN", "program": "our DFT code", "energy_above_hull_meV_per_atom": 0, "magnetic_order": "none"}, "notes_on_the_results": {"notes": ["VASP then ran HSE06 on eight of the defect's structures and on the perfect cell, with the atoms held. Those are the states that were stable in r²SCAN or might become so, and the hybrid hasn't tested any other charge. The valence-band top is the perfect cell's highest level, moved by r²SCAN's step from its k-point to the true top, and the gap of 2.5 eV is HSE06's by our DFT code.", "As the Fermi level rises through the gap, the defect's charge goes from +2 to +1, then 0, then −1. (+2/+1) lies 0.16 eV above the valence-band top and 2.30 eV below the conduction-band bottom. (+1/0) lies 1.07 eV above the valence-band top and 1.39 eV below the conduction-band bottom. (0/−1) lies 1.52 eV above the valence-band top and 0.95 eV below the conduction-band bottom.", "Counting from the valence-band top, the study from r²SCAN's energies, in the same gap, has (+2/+1) at 0.36 eV; (+1/0) unsettled at 1.07 eV; (0/−1) at 1.49 eV. That study's energy at a charge of 0 isn't plain r²SCAN's, whose self-interaction tends to spread a carrier. The trapped hole's energy is taken from its orbital, as calculated in the same structure without that carrier.", "At a charge of −1, it has 1 N at 1.54 Å. At a charge of 0, with one unpaired electron and 83% of the atoms' spin on two N, it has 1 N at 1.40 Å. At a charge of +1, with two unpaired electrons and 82% of the atoms' spin on two N, it has 1 N at 1.30 Å. At a charge of +2, with one unpaired electron and 81% of the atoms' spin on three N, it has 1 N at 1.25 Å.", "At a charge of +3, HSE06 leaves a force of 2.0 eV/Å, net of any in the perfect cell, on an atom of a localised state that misses being stable by 0.37 eV, so that state might gain up to some tenths of an eV by relaxing. With self-interaction taken out, the study in r²SCAN traps a hole 1.49 eV from the valence-band top, at a charge of 0. Methods can differ by half an eV or more on such a carrier, even on one structure.", "That near the valence-band top, and at so high a charge, (+2/+1) may not lie in the gap at all, given the error of the correction for the cell's size.", "In the study in r²SCAN, the last hole at a charge of +2 is bound hardly more deeply, if at all, than one that traps itself in the perfect crystal, which gains 0.31 eV with its self-interaction avoided. So it may belong or pass to the host, and that charge may not be stable. HSE06 often makes so wide a gap too narrow, by a few tenths of an eV or, in the widest, by over 2 eV, so levels may lie further from one edge or both than is given, and one just inside the true gap may be missed.", "The remaining notes are on the crystal's structure and ground state.", "Learned potentials relaxed some other structures of this formula and put them higher, and DFT didn't calculate them, so one may still be lower."]}, "run_times": {"this_property": ["Our DFT code, r²SCAN single point (36 atoms, 24 k-points): 13 s on 4 vCPUs (Intel Xeon 6975P-C).", "Our DFT code, HSE06 single point (36 atoms, 24 k-points): 2.1 min on 32 vCPUs (AMD EPYC).", "Our DFT code, r²SCAN single point with band energies (36 atoms, 50 k-points, bands at 4 k-points): 9 s on 16 vCPUs (AMD EPYC).", "Our DFT code, r²SCAN DFPT Γ-point phonons, permittivity and Born charges with their ground state (36 atoms, 36 k-points, further k-points of its own for the field's response): 1.9 min on 16 vCPUs (AMD EPYC).", "pydefect, finite-size charge corrections, 39 runs: 2 to 3 s each on 4 vCPUs, summing to 80 s.", "Its runs, timed or not, include those on the perfect crystal, and the semilocal search for the defect's structures."]}}